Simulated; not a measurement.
{"series": "Responses to fields and strains: AlN with 12 Be on cation sites and 12 X on cation sites, in a cell of 48 formula units, stress-free", "what_changes": "the element X", "about": "These values are gathered from the members' own records, and the series may have further members that aren't given here. A pair of members is compared in the methods that have both. The methods disagree on it if two put it in opposite orders, each by more than any stated margin, and it's otherwise too close to tell if one is within that margin. Signs are counted likewise. A percentage is null where the mean size is within the margin. Agreement between methods doesn't show that they're right.", "quantities": [{"quantity": "the wurtzite phase's static permittivity along c", "methods_and_checks": ["DFT, for one domain at 0 K, from structures that the learned potential PET-MAD proposed. Each functional has its own relaxations. Against measurements, the static permittivity of stress-free cells in r²SCAN+rVV10 had errors of −35 to +15% (9 values) in AlN and its alloys."], "members": [{"member": "Ti", "note": "Its own record lists a doubt. The wurtzite phase's ions don't respond linearly to strains of ±0.5% in r²SCAN+rVV10, so its linear values may hold only for much smaller ones.", "r²SCAN+rVV10": 31.01, "r²SCAN": 19.42, "PBEsol": 24.5, "LDA": 21.98, "HSE06": 19.02}, {"member": "Zr", "note": "No value in r²SCAN+rVV10. It had 1 of its 24 columns turn over."}, {"member": "Hf", "r²SCAN+rVV10": 18.73, "r²SCAN": 18.82}, {"member": "Si", "r²SCAN+rVV10": 10.03, "r²SCAN": 10.08, "PBEsol": 10.63, "LDA": 10.34, "HSE06": 9.99}, {"member": "Ge", "r²SCAN+rVV10": 10.26, "r²SCAN": 10.31, "PBEsol": 10.91, "LDA": 10.57, "HSE06": 10.15}, {"member": "Sn", "r²SCAN+rVV10": 12.22, "r²SCAN": 12.27, "PBEsol": 12.95, "LDA": 12.57, "HSE06": 11.92}], "agreement": {"margin": 0.05, "all methods": {"on_each_member's_sign": {"agree": 5, "disagree": 0}, "on_each_pair's_order": {"agree": 10, "disagree": 0}}, "r²SCAN against r²SCAN+rVV10": {"on_each_member's_sign": {"agree": 5, "disagree": 0}, "on_each_pair's_order": {"agree": 10, "disagree": 0}, "mean_difference": -2.27, "mean_absolute_difference_as_percent_of_the_mean_size": 14.4, "mean_absolute_difference_in_changes_between_members_as_percent_of_their_mean_size": 46.3}, "PBEsol against r²SCAN+rVV10": {"on_each_member's_sign": {"agree": 4, "disagree": 0}, "on_each_pair's_order": {"agree": 6, "disagree": 0}, "mean_difference": -1.13, "mean_absolute_difference_as_percent_of_the_mean_size": 13.4, "mean_absolute_difference_in_changes_between_members_as_percent_of_their_mean_size": 33.5}, "LDA against r²SCAN+rVV10": {"on_each_member's_sign": {"agree": 4, "disagree": 0}, "on_each_pair's_order": {"agree": 6, "disagree": 0}, "mean_difference": -2.02, "mean_absolute_difference_as_percent_of_the_mean_size": 15.7, "mean_absolute_difference_in_changes_between_members_as_percent_of_their_mean_size": 43.4}, "HSE06 against r²SCAN+rVV10": {"on_each_member's_sign": {"agree": 4, "disagree": 0}, "on_each_pair's_order": {"agree": 6, "disagree": 0}, "mean_difference": -3.11, "mean_absolute_difference_as_percent_of_the_mean_size": 19.6, "mean_absolute_difference_in_changes_between_members_as_percent_of_their_mean_size": 55.5}}}, {"quantity": "the wurtzite phase's e33, in C/m²", "methods_and_checks": ["DFT, for one domain at 0 K, from structures that the learned potential PET-MAD proposed. Each functional has its own relaxations. Against measurements, the constants e of stress-free cells in r²SCAN+rVV10 had errors of −13 to +24% (14 values) in AlN and its alloys."], "members": [{"member": "Ti", "note": "Its own record lists a doubt. The wurtzite phase's ions don't respond linearly to strains of ±0.5% in r²SCAN+rVV10, so its linear values may hold only for much smaller ones.", "r²SCAN+rVV10": 2.8, "r²SCAN": 2.29, "PBEsol": 3.34, "LDA": 3.58, "HSE06": 2.43}, {"member": "Zr", "note": "No value in r²SCAN+rVV10. It had 1 of its 24 columns turn over."}, {"member": "Hf", "r²SCAN+rVV10": 2.83, "r²SCAN": 3.0}, {"member": "Si", "r²SCAN+rVV10": 1.09, "r²SCAN": 1.03, "PBEsol": 1.23, "LDA": 1.31, "HSE06": 1.13}, {"member": "Ge", "r²SCAN+rVV10": 0.96, "r²SCAN": 0.89, "PBEsol": 1.05, "LDA": 1.13, "HSE06": 0.99}, {"member": "Sn", "r²SCAN+rVV10": 1.62, "r²SCAN": 1.56, "PBEsol": 1.63, "LDA": 1.72, "HSE06": 1.6}], "agreement": {"margin": 0.015, "all methods": {"on_each_member's_sign": {"agree": 5, "disagree": 0}, "on_each_pair's_order": {"agree": 10, "disagree": 0}}, "r²SCAN against r²SCAN+rVV10": {"on_each_member's_sign": {"agree": 5, "disagree": 0}, "on_each_pair's_order": {"agree": 10, "disagree": 0}, "mean_difference": -0.106, "mean_absolute_difference_as_percent_of_the_mean_size": 9.4, "mean_absolute_difference_in_changes_between_members_as_percent_of_their_mean_size": 25.1}, "PBEsol against r²SCAN+rVV10": {"on_each_member's_sign": {"agree": 4, "disagree": 0}, "on_each_pair's_order": {"agree": 6, "disagree": 0}, "mean_difference": 0.195, "mean_absolute_difference_as_percent_of_the_mean_size": 12.1, "mean_absolute_difference_in_changes_between_members_as_percent_of_their_mean_size": 27.1}, "LDA against r²SCAN+rVV10": {"on_each_member's_sign": {"agree": 4, "disagree": 0}, "on_each_pair's_order": {"agree": 6, "disagree": 0}, "mean_difference": 0.318, "mean_absolute_difference_as_percent_of_the_mean_size": 19.6, "mean_absolute_difference_in_changes_between_members_as_percent_of_their_mean_size": 34.5}, "HSE06 against r²SCAN+rVV10": {"on_each_member's_sign": {"agree": 4, "disagree": 0}, "on_each_pair's_order": {"agree": 6, "disagree": 0}, "mean_difference": -0.08, "mean_absolute_difference_as_percent_of_the_mean_size": 7.1, "mean_absolute_difference_in_changes_between_members_as_percent_of_their_mean_size": 21.2}}}, {"quantity": "the wurtzite phase's d33 with its plane clamped, in pm/V", "methods_and_checks": ["DFT, for one domain at 0 K, from structures that the learned potential PET-MAD proposed. Each functional has its own relaxations. Against measurements, the constants d of stress-free cells in r²SCAN+rVV10 had errors of −22 to +28% (9 values) in AlN and its alloys."], "members": [{"member": "Ti", "note": "Its own record lists a doubt. The wurtzite phase's ions don't respond linearly to strains of ±0.5% in r²SCAN+rVV10, so its linear values may hold only for much smaller ones.", "r²SCAN+rVV10": 13.26, "r²SCAN": 11.91, "PBEsol": 17.95, "LDA": 18.34, "HSE06": 13.17}, {"member": "Zr", "note": "No value in r²SCAN+rVV10. It had 1 of its 24 columns turn over."}, {"member": "Hf", "r²SCAN+rVV10": 11.6, "r²SCAN": 12.55}, {"member": "Si", "r²SCAN+rVV10": 2.64, "r²SCAN": 2.51, "PBEsol": 3.2, "LDA": 3.25, "HSE06": 2.76}, {"member": "Ge", "r²SCAN+rVV10": 2.36, "r²SCAN": 2.23, "PBEsol": 2.78, "LDA": 2.84, "HSE06": 2.46}, {"member": "Sn", "r²SCAN+rVV10": 5.06, "r²SCAN": 4.9, "PBEsol": 5.33, "LDA": 5.37, "HSE06": 4.99}], "agreement": {"margin": 0.05, "all methods": {"on_each_member's_sign": {"agree": 5, "disagree": 0}, "on_each_pair's_order": {"agree": 9, "disagree": 1}}, "r²SCAN against r²SCAN+rVV10": {"on_each_member's_sign": {"agree": 5, "disagree": 0}, "on_each_pair's_order": {"agree": 9, "disagree": 1}, "mean_difference": -0.164, "mean_absolute_difference_as_percent_of_the_mean_size": 7.8, "mean_absolute_difference_in_changes_between_members_as_percent_of_their_mean_size": 15.1}, "PBEsol against r²SCAN+rVV10": {"on_each_member's_sign": {"agree": 4, "disagree": 0}, "on_each_pair's_order": {"agree": 6, "disagree": 0}, "mean_difference": 1.48, "mean_absolute_difference_as_percent_of_the_mean_size": 25.5, "mean_absolute_difference_in_changes_between_members_as_percent_of_their_mean_size": 38.2}, "LDA against r²SCAN+rVV10": {"on_each_member's_sign": {"agree": 4, "disagree": 0}, "on_each_pair's_order": {"agree": 6, "disagree": 0}, "mean_difference": 1.62, "mean_absolute_difference_as_percent_of_the_mean_size": 27.8, "mean_absolute_difference_in_changes_between_members_as_percent_of_their_mean_size": 41.1}, "HSE06 against r²SCAN+rVV10": {"on_each_member's_sign": {"agree": 4, "disagree": 0}, "on_each_pair's_order": {"agree": 6, "disagree": 0}, "mean_difference": 0.015, "mean_absolute_difference_as_percent_of_the_mean_size": 1.6, "mean_absolute_difference_in_changes_between_members_as_percent_of_their_mean_size": 2.3}}}, {"quantity": "the wurtzite phase's thickness coupling kt², in %", "methods_and_checks": ["DFT, for one domain at 0 K, from structures that the learned potential PET-MAD proposed. Each functional has its own relaxations. Against measurements, the coupling of stress-free cells in r²SCAN+rVV10 had errors of −4 to +94% (7 values) in AlN and its alloys."], "members": [{"member": "Ti", "note": "Its own record lists a doubt. The wurtzite phase's ions don't respond linearly to strains of ±0.5% in r²SCAN+rVV10, so its linear values may hold only for much smaller ones.", "r²SCAN+rVV10": 11.9, "r²SCAN": 13.7, "PBEsol": 21.7, "LDA": 25.2, "HSE06": 15.9}, {"member": "Zr", "note": "No value in r²SCAN+rVV10. It had 1 of its 24 columns turn over."}, {"member": "Hf", "r²SCAN+rVV10": 16.5, "r²SCAN": 18.4}, {"member": "Si", "r²SCAN+rVV10": 3.1, "r²SCAN": 2.8, "PBEsol": 4.0, "LDA": 4.5, "HSE06": 3.4}, {"member": "Ge", "r²SCAN+rVV10": 2.4, "r²SCAN": 2.1, "PBEsol": 2.9, "LDA": 3.3, "HSE06": 2.6}, {"member": "Sn", "r²SCAN+rVV10": 7.0, "r²SCAN": 6.6, "PBEsol": 7.0, "LDA": 7.7, "HSE06": 7.0}], "agreement": {"margin": 0.15, "all methods": {"on_each_member's_sign": {"agree": 5, "disagree": 0}, "on_each_pair's_order": {"agree": 10, "disagree": 0}}, "r²SCAN against r²SCAN+rVV10": {"on_each_member's_sign": {"agree": 5, "disagree": 0}, "on_each_pair's_order": {"agree": 10, "disagree": 0}, "mean_difference": 0.54, "mean_absolute_difference_as_percent_of_the_mean_size": 11.5, "mean_absolute_difference_in_changes_between_members_as_percent_of_their_mean_size": 18.1}, "PBEsol against r²SCAN+rVV10": {"on_each_member's_sign": {"agree": 4, "disagree": 0}, "on_each_pair's_order": {"agree": 6, "disagree": 0}, "mean_difference": 2.8, "mean_absolute_difference_as_percent_of_the_mean_size": 45.9, "mean_absolute_difference_in_changes_between_members_as_percent_of_their_mean_size": 92.0}, "LDA against r²SCAN+rVV10": {"on_each_member's_sign": {"agree": 4, "disagree": 0}, "on_each_pair's_order": {"agree": 6, "disagree": 0}, "mean_difference": 4.07, "mean_absolute_difference_as_percent_of_the_mean_size": 66.8, "mean_absolute_difference_in_changes_between_members_as_percent_of_their_mean_size": 118.2}, "HSE06 against r²SCAN+rVV10": {"on_each_member's_sign": {"agree": 4, "disagree": 0}, "on_each_pair's_order": {"agree": 6, "disagree": 0}, "mean_difference": 1.12, "mean_absolute_difference_as_percent_of_the_mean_size": 18.4, "mean_absolute_difference_in_changes_between_members_as_percent_of_their_mean_size": 37.3}}}, {"quantity": "the wurtzite phase's C33, in GPa", "methods_and_checks": ["DFT, for one domain at 0 K, from structures that the learned potential PET-MAD proposed. Each functional has its own relaxations. Against measurements, the stiffness of stress-free cells in r²SCAN+rVV10 had errors of −16 to +14% (19 values) in AlN and its alloys."], "members": [{"member": "Ti", "note": "Its own record lists a doubt. The wurtzite phase's ions don't respond linearly to strains of ±0.5% in r²SCAN+rVV10, so its linear values may hold only for much smaller ones.", "r²SCAN+rVV10": 211.0, "r²SCAN": 192.0, "PBEsol": 186.0, "LDA": 195.0, "HSE06": 184.0}, {"member": "Zr", "note": "No value in r²SCAN+rVV10. It had 1 of its 24 columns turn over."}, {"member": "Hf", "r²SCAN+rVV10": 244.0, "r²SCAN": 239.0}, {"member": "Si", "r²SCAN+rVV10": 414.0, "r²SCAN": 412.0, "PBEsol": 386.0, "LDA": 404.0, "HSE06": 410.0}, {"member": "Ge", "r²SCAN+rVV10": 404.0, "r²SCAN": 401.0, "PBEsol": 377.0, "LDA": 397.0, "HSE06": 402.0}, {"member": "Sn", "r²SCAN+rVV10": 320.0, "r²SCAN": 317.0, "PBEsol": 305.0, "LDA": 321.0, "HSE06": 321.0}], "agreement": {"margin": 1.5, "all methods": {"on_each_member's_sign": {"agree": 5, "disagree": 0}, "on_each_pair's_order": {"agree": 10, "disagree": 0}}, "r²SCAN against r²SCAN+rVV10": {"on_each_member's_sign": {"agree": 5, "disagree": 0}, "on_each_pair's_order": {"agree": 10, "disagree": 0}, "mean_difference": -6.4, "mean_absolute_difference_as_percent_of_the_mean_size": 2.0, "mean_absolute_difference_in_changes_between_members_as_percent_of_their_mean_size": 6.4}, "PBEsol against r²SCAN+rVV10": {"on_each_member's_sign": {"agree": 4, "disagree": 0}, "on_each_pair's_order": {"agree": 6, "disagree": 0}, "mean_difference": -23.8, "mean_absolute_difference_as_percent_of_the_mean_size": 7.0, "mean_absolute_difference_in_changes_between_members_as_percent_of_their_mean_size": 5.9}, "LDA against r²SCAN+rVV10": {"on_each_member's_sign": {"agree": 4, "disagree": 0}, "on_each_pair's_order": {"agree": 6, "disagree": 0}, "mean_difference": -8.0, "mean_absolute_difference_as_percent_of_the_mean_size": 2.5, "mean_absolute_difference_in_changes_between_members_as_percent_of_their_mean_size": 7.8}, "HSE06 against r²SCAN+rVV10": {"on_each_member's_sign": {"agree": 4, "disagree": 0}, "on_each_pair's_order": {"agree": 6, "disagree": 0}, "mean_difference": -8.0, "mean_absolute_difference_as_percent_of_the_mean_size": 2.5, "mean_absolute_difference_in_changes_between_members_as_percent_of_their_mean_size": 12.4}}}]}